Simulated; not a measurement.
{"title": "Os dissolved in Mo₂C", "series": ["Guests in Mo₂C, between the sites", "Guests in Mo₂C, on the C site", "Guests in Mo₂C, on the Mo site", "Os in conducting carbides, between the sites", "Os in conducting carbides, on a metal's site", "Os in conducting carbides, on a non-metal's site"], "method": "Plane-wave PAW DFT in our DFT code, in a neutral periodic cell of the ideal crystal, of fixed size, at 0 K, with no zero-point energy or spin–orbit coupling. The learned potential PET-OMat-S 1.0 proposed starting structures, and gives none of the values. r²SCAN relaxed them with quicker settings: a 2×2×2 k-mesh, a smearing of 0.2 eV, coarser grids, larger cores for a host's late metals, and plane waves that fade out around 390 eV. r²SCAN's energies are single points at those structures, on a 6×6×5 mesh (interpolated from a coarser one) with that cutoff at 570 eV and a search for lower electronic and magnetic states, and are extrapolated from a smearing of 0.1 eV to none. PBEsol, RPBE and optB86b-vdW gave single points on the coarse mesh, with spin only where r²SCAN has moments and with those structures stretched to each one's own lattice, and take r²SCAN's correction for the mesh.", "definitions": "A solution energy is that of putting one guest atom in the crystal, and is positive where that costs energy. The guest comes from hexagonal close-packed Os. A removed host atom goes to a reservoir at either of two limits. Each is where the host meets that pure element (body-centred cubic Mo; diamond) or, if that comes first, where the other element's vacancies cost nothing. Each method has its own limits, which are named as in r²SCAN. These are outer bounds, which ignore antisites, the host's other compounds and any that the guest would form. A relaxation volume is by how much the defect would swell the crystal at a fixed shape (which the bulk modulus also assumes), from the cell's pressure. The strain energy is roughly what that swelling would take off the solution energy, and hasn't been taken off. A route's highest saddle includes the making of any vacancy, and so is its activation energy in equilibrium, along its easiest direction. Routes and sites that aren't listed aren't compared, and may be lower.", "known_errors": "These solution energies haven't been checked against measurements. Interstitials' barriers in compounds haven't been checked against measurements. In compounds, activation energies were on average 51% off the measured ones, and 9 of 10 were too high. That misses our mark for the values. In tests, a final mesh 1.6 times as dense moved 9 solution energies by 0.03 eV on average (0.9% of their size, and 0.06 eV at most). Cells of twice the size moved 15 solution energies by 0.05 eV on average (1.4% of their size, and 0.19 eV at most). VASP in our DFT code's place moved 9 solution energies by 0.01 eV on average (0.3% of their size, and 0.03 eV at most).", "host": {"name": "Mo₂C", "structure": "anti-α-PbO₂ type", "space_group": "Pbcn (60)", "r²SCAN lattice constants, Å": [4.725, 6.052, 5.209], "r²SCAN bulk modulus, GPa": 308, "supercell": "144 sites, at least 12.05 Å from their images", "formation energy, eV per atom": {"r²SCAN": -0.17, "PBEsol": -0.2, "RPBE": -0.18, "optB86b-vdW": -0.19}, "r²SCAN mean Bader charges, e": {"Mo": 0.8, "C": -1.61}, "r²SCAN chemical potentials, in eV from the pure elements'": {"Mo-rich": {"Mo": 0.0, "C": -0.51}, "C-rich": {"Mo": -0.25, "C": 0.0}}}, "sites": {"on the Mo site": {"solution energy, eV": {"against pure Mo": {"r²SCAN": 1.17, "PBEsol": 1.19, "RPBE": 1.15, "optB86b-vdW": 1.17}, "Mo-rich": {"r²SCAN": 1.17, "PBEsol": 1.19, "RPBE": 1.15, "optB86b-vdW": 1.17}, "C-rich": {"r²SCAN": 0.92, "PBEsol": 0.89, "RPBE": 0.88, "optB86b-vdW": 0.89}}, "agreement": "r²SCAN, PBEsol, RPBE and optB86b-vdW put its value against pure Mo from 1.15 to 1.19 eV, a spread of 3% of r²SCAN's value.", "in r²SCAN": {"guest's nearest atoms' distances, Å": {"C": [2.07, 2.09, 2.09]}, "guest's Bader charge, e": -0.05, "guest's Bader volume, Å³": 16.7, "guest's moment, μB": 0.0, "relaxation volume, Å³": -1.4, "those distances in the perfect crystal, Å": {"C": [2.1, 2.1, 2.13]}, "guest's distance from the site, Å": 0.06, "largest move of a host atom, Å": 0.03, "strain energy of the fixed cell, eV": 0.0, "atoms around the guest (x y z from it, Å)": "C 1.18 -1.48 -0.83; C -1.17 1.50 -0.85; C -1.16 0.03 1.74; Mo 2.35 0.05 -1.73; Mo -2.34 -1.50 0.88; Mo 0.04 1.50 -2.54; Mo 2.39 -1.50 0.87; Mo -2.38 1.52 0.87; Mo -2.39 0.04 -1.74; Mo 2.37 1.53 0.88; Mo -0.01 -1.49 -2.55; Mo -0.03 -2.96 0.05; Mo -0.01 -1.49 2.63; Mo 0.03 1.50 2.63; Mo -0.02 3.05 0.04"}}, "on the C site": {"solution energy, eV": {"against pure C": {"r²SCAN": 5.58, "PBEsol": 5.96, "RPBE": 5.52, "optB86b-vdW": 5.65}, "Mo-rich": {"r²SCAN": 5.07, "PBEsol": 5.35, "RPBE": 4.97, "optB86b-vdW": 5.09}, "C-rich": {"r²SCAN": 5.58, "PBEsol": 5.96, "RPBE": 5.52, "optB86b-vdW": 5.65}}, "agreement": "r²SCAN, PBEsol, RPBE and optB86b-vdW put its value against pure C from 5.52 to 5.96 eV, a spread of 8% of r²SCAN's value.", "in r²SCAN": {"guest's nearest atoms' distances, Å": {"Mo": [2.29, 2.29, 2.31, 2.84, 2.87, 2.88, 2.9, 2.92, 2.93]}, "guest's Bader charge, e": -1.05, "guest's Bader volume, Å³": 18.0, "guest's moment, μB": 0.0, "relaxation volume, Å³": 14.8, "those distances in the perfect crystal, Å": {"Mo": [2.1, 2.1, 2.1, 2.1, 2.13, 2.13]}, "guest's distance from the site, Å": 1.17, "largest move of a host atom, Å": 0.61, "strain energy of the fixed cell, eV": 0.12, "atoms around the guest (x y z from it, Å)": "Mo 0.00 0.06 2.29; Mo 0.04 1.99 -1.13; Mo -0.17 -1.99 -1.16; Mo -2.33 0.06 -1.62; Mo -2.32 -1.42 0.89; Mo 2.32 0.09 -1.70; Mo -2.34 1.49 0.85; Mo 2.32 1.52 0.92; Mo 2.37 -1.48 0.90; C 1.22 -3.02 0.02; C 1.21 -1.50 -2.63; C -1.26 1.56 -2.66; C 1.25 -1.55 2.69; C -1.28 1.63 2.67; Mo -0.02 -2.93 1.73; C 1.27 3.16 0.07; Mo 0.00 0.06 -3.44"}}, "added, as an interstitial": {"solution energy, eV": {"r²SCAN": 6.18, "PBEsol": 6.29, "RPBE": 6.09, "optB86b-vdW": 6.05}, "agreement": "r²SCAN, PBEsol, RPBE and optB86b-vdW put it from 6.05 to 6.29 eV, a spread of 4% of r²SCAN's value.", "in r²SCAN": {"form": "The guest lies off the sites, 1.52 Å from the nearest. Empty or shared site: Mo (1.5 Å from the guest). An atom of Mo (2.3 Å from the guest) lies off the sites, 2.06 Å from an atom of C.", "guest's nearest atoms' distances, Å": {"C": [2.21, 2.44, 2.5], "Mo": [2.29, 2.39, 2.44, 2.56, 2.71, 2.76]}, "guest's Bader charge, e": -0.45, "guest's Bader volume, Å³": 15.8, "guest's moment, μB": 0.0, "relaxation volume, Å³": 17.1, "atoms around the guest (x y z from it, Å)": "C 2.12 -0.05 -0.62; Mo 1.64 -0.33 1.56; Mo -1.52 1.84 0.09; C -2.36 -0.06 -0.64; Mo -1.50 -1.91 0.24; C -0.10 -1.62 1.91; Mo 1.11 1.59 -1.66; Mo 1.24 -1.73 -1.67; Mo -1.26 -0.03 -2.45; Mo -1.18 -0.03 2.74; C -0.03 3.09 -0.73; C -0.06 -3.12 -0.71; Mo 1.09 2.87 1.05; C -2.44 1.46 1.93; Mo 1.08 -3.12 1.04; C 2.43 1.52 2.00", "strain energy of the fixed cell, eV": 0.16}}}, "compared": {"Mo-rich": {"lowest of these sites": {"r²SCAN": "Mo site", "PBEsol": "Mo site", "RPBE": "Mo site", "optB86b-vdW": "Mo site"}, "each route's highest saddle over the guest on its lowest site, eV": {"as an interstitial": {"r²SCAN": 5.6, "PBEsol": 5.63, "RPBE": 5.49, "optB86b-vdW": 5.41}, "by Mo vacancies": {"r²SCAN": 4.97, "PBEsol": 5.42, "RPBE": 4.86, "optB86b-vdW": 5.19}}, "lowest of these routes": {"r²SCAN": "by Mo vacancies", "PBEsol": "by Mo vacancies", "RPBE": "by Mo vacancies", "optB86b-vdW": "by Mo vacancies"}}, "C-rich": {"lowest of these sites": {"r²SCAN": "Mo site", "PBEsol": "Mo site", "RPBE": "Mo site", "optB86b-vdW": "Mo site"}, "each route's highest saddle over the guest on its lowest site, eV": {"as an interstitial": {"r²SCAN": 5.85, "PBEsol": 5.93, "RPBE": 5.76, "optB86b-vdW": 5.69}, "by Mo vacancies": {"r²SCAN": 4.72, "PBEsol": 5.12, "RPBE": 4.59, "optB86b-vdW": 4.91}}, "lowest of these routes": {"r²SCAN": "by Mo vacancies", "PBEsol": "by Mo vacancies", "RPBE": "by Mo vacancies", "optB86b-vdW": "by Mo vacancies"}}}, "run_times": ["r²SCAN relaxation of the perfect supercell, in our DFT code (144 atoms): 133 s on 16 vCPUs (AMD EPYC).", "r²SCAN single points at the full cutoff, on the fine mesh with a search for lower electronic states, and on the coarse mesh, in our DFT code, 10 runs (144 to 145 atoms): 49 to 62 s each on one H100.", "single points in PBEsol, RPBE, optB86b-vdW, in our DFT code, 4 runs (144 to 145 atoms): 12 to 61 s each on one H100.", "relaxations of a reference crystal or molecule in each functional, in our DFT code, 8 runs (1 to 12 atoms): 9 to 58 s each on 8 vCPUs (AMD EPYC, Intel Xeon).", "a search for single sites' forms with the learned potential PET-OMat-S 1.0, which only proposes structures, 2 runs (144 atoms): 74 to 99 s each on 4 vCPUs (AMD EPYC).", "r²SCAN relaxations of one site, in our DFT code, 2 runs (144 atoms): 464 to 572 s each on 8 vCPUs (AMD EPYC 9755).", "a search for forms and paths with the learned potential PET-OMat-S 1.0, which only proposes structures (145 atoms): 1,343 s on 8 vCPUs (Intel Xeon).", "a stretch of the search for the lowest path, which is many r²SCAN relaxations and elastic bands, in our DFT code (145 atoms): 1,125 s on one H100."]}